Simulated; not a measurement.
{"step": "CH2NH2* → CH2NH* + H*", "face": "Al₃Ti(110)", "about": "Part of a network of reactions for the thermal atomic layer deposition of Al3Ti on itself. The slab was cut from the crystal at rev-vdW-DF2's lattice (a = 3.833, c = 8.610 Å), and is 8.1 Å thick, with its lowest 57% of atoms held and Al outermost. In rev-vdW-DF2 it had the lowest surface energy of 23 endings of 9 low-index faces that aren't polar, each in its smallest cell, at chemical potentials midway between those of the film's equilibria with its two neighbouring solids. In rev-vdW-DF2's tests of this slab with Cl, CO and an adatom, a finer k-mesh than the energies' moved an energy of adsorption by up to 0.03 eV (1.9%), a wider cell (where the site was the same) by 0.007 eV (0.5%), and more held layers by 0.07 eV (4.5%), where the percentages are of those energies' mean size.", "method": "Plane-wave PAW DFT in our DFT code. rev-vdW-DF2 made the structures and vibrations, from starts that learned potentials proposed, and r²SCAN+rVV10, optB88-vdW and RPBE are single points on those structures. optB88-vdW is close kin to rev-vdW-DF2, so their agreement shows little, and RPBE has no dispersion, so it binds large fragments too weakly. A star marks what is adsorbed. Each fragment is alone in its cell on a clean face, where a film that grows is crowded and rough. Energies are electronic, with no zero-point energy unless they say so. The slab is Al66Ti18, with its lowest 48 atoms held, in a cell of 1.40 nm² by 25 Å, with a dipole correction. Its k-mesh is 2×2 shifted for structures and 3×3 shifted for energies, which are extrapolated from a Gaussian smearing of 0.2 eV. Each energy had a search for lower electronic states. rev-vdW-DF2's also tested for a magnet, and the other methods have spin only where it found one. Wavenumbers are with the slab held still, so by the reduced mass the stretch of a bond to one of its atoms is too low, by up to about half where that atom is much the lighter. Reactants and products are each at their lowest found, and apart, from runs that aren't among those timed here. Atoms count as bonded within 1.22 times the sum of their covalent radii plus 0.1 Å, and hollows of different stacking aren't told apart.", "search": "The learned potential PET-MAD began 18 scans and 40 guesses with the bonds half made, and refined the lowest, which it also tried at 24 other places. Another learned potential climbed from 32 copies of the lowest tops. DFT tried 2 of the lowest paths, and a lower one may exist. Moves between sites and conformers are taken to be faster than the step. One calculator jumped between all these structures, which is the likely cause of any warning on its trajectory's energy.", "known_errors": ["Against 15 barriers of small molecules on Ru, Rh, Ir and NiAl, derived from measurements (three are those of functionals that match molecular beams, one of them RPBE), the mean absolute error was 0.41 eV (46% of the mean size) in rev-vdW-DF2, 0.50 (55%) in r²SCAN+rVV10, 0.35 (39%) in optB88-vdW and 0.16 (18%) in RPBE. On average rev-vdW-DF2 put the 7 from the gas 0.56 eV (77%) too low, the 5 splittings on the surface 0.29 eV (31%) too low and the 3 recombinations 0.28 eV (22%) too high. In rev-vdW-DF2, 29 differences between them of over 0.2 eV (0.87 on average) were 58% off, and 86% had the right sign. So rev-vdW-DF2 missed our pass mark (0.2 eV and 25%, with differences under 50% off and 85% right in sign). RPBE met it. Trends between faces are barely tested. No measured case had a halogen, a precursor or a large ligand, or was on Mo or a silicide.", "A random 162 steps were searched again on PET-MAD alone, about three times as hard and from another seed. In rev-vdW-DF2 its top was over 0.1 eV lower (about 14% of a typical barrier) in 24, and that much higher in 11. Only 10 of the lower ones were converged saddles that lead to the products, and those were at most 0.5 eV lower.", "As a test of the program alone, VASP made r²SCAN+rVV10 single points on the same structures for 1099 steps of smaller fragments without spin. Its barriers differed from our DFT code's by a mean 0.004 eV (0.6% of their mean size), and by at most 0.03."], "outcome": "The top is a saddle that was converged on DFT's forces, with a negative curvature along its mode. DFT relaxations from its two sides gave the structures before and after it. Those could stop at 0.05 eV/Å, so either may be a shelf and no true minimum.", "top_above_the_reactants_eV": {"rev-vdW-DF2": 1.01, "r²SCAN+rVV10": 1.1, "optB88-vdW": 1.04, "RPBE": 1.3, "range": "0.29 eV, 26% of their mean size (0.09 eV without RPBE)"}, "reaction_energy_eV": {"rev-vdW-DF2": 0.15, "r²SCAN+rVV10": 0.24, "optB88-vdW": 0.1, "RPBE": 0.51, "range": "0.41 eV, 164% of their mean size (0.14 eV without RPBE)", "signs": "agree"}, "rates": {"about": "By transition-state theory, at kT/h over the highest in free energy of the top and the two sides, with no tunnelling, diffusion or count of equivalent paths. Where two fragments meet, a constant is per site, and is to be multiplied by both coverages. The adsorbate's atoms vibrate harmonically on a rigid slab, with imaginary modes and those under 50 cm⁻¹ raised to that, which understates the entropy of what is loosely bound.", "°C": [200, 300, 400], "forward": {"rev-vdW-DF2_zero_point_change_to_the_top_eV": -0.21, "rev-vdW-DF2_prefactor_over_the_top_at_300_°C_per_s": "3.8e+12", "log10_rate_constant_per_s": {"rev-vdW-DF2": [4.0, 5.5, 6.6], "r²SCAN+rVV10": [3.0, 4.7, 5.9], "optB88-vdW": [3.7, 5.3, 6.4], "RPBE": [1.0, 3.0, 4.5], "range": [3.0, 2.5, 2.1], "range_without_RPBE": [1.0, 0.8, 0.7]}}, "backward": {"rev-vdW-DF2_zero_point_change_to_the_top_eV": -0.04, "rev-vdW-DF2_prefactor_over_the_top_at_300_°C_per_s": "1.4e+13", "log10_rate_constant_per_s": {"rev-vdW-DF2": [4.4, 5.9, 7.1], "r²SCAN+rVV10": [4.3, 5.9, 7.0], "optB88-vdW": [3.6, 5.3, 6.5], "RPBE": [5.2, 6.7, 7.7], "range": [1.6, 1.4, 1.2], "range_without_RPBE": [0.8, 0.6, 0.6]}}}, "in_rev-vdW-DF2": {"apart": {"CH2NH2*": "C to 1 Al; N to 1 Al", "CH2NH*": "C to 1 Al; N to 1 Al and 1 Ti", "H*": "H to 2 Al and 1 Ti"}, "along_the_path": {"before": {"eV_against_the_top_on_the_structures_mesh": -1.05, "parting_N4–H5_Å": 1.03, "bonded": "C to 1 Al; N to 1 Al"}, "top": {"eV_against_the_top_on_the_structures_mesh": 0.0, "parting_N4–H5_Å": 1.45, "bonded": "C to 1 Al; N to 1 Al and 1 Ti; H to 1 Ti"}, "after": {"eV_against_the_top_on_the_structures_mesh": -0.77, "parting_N4–H5_Å": 2.44, "bonded": "C to 1 Al; N to 1 Al and 1 Ti; H to 2 Al and 1 Ti"}}, "at_the_top": {"bonds_to_the_slab_Å": {"C1–Al(s)": [2.01], "N4–Al(s)": [1.95], "N4–Ti(s)": [2.54], "H5–Ti(s)": [1.93]}, "own_bonds_Å": {"C1–H2": 1.1, "C1–H3": 1.11, "C1–N4": 1.49, "N4–H6": 1.03}, "bader_charge_e": "not given, as its basins were doubtful", "work_function_eV": {"clean": 4.3, "with_it": 4.04}, "d_band_centre_of_the_bonded_atoms_when_clean_eV": 1.23, "largest_move_of_a_slab_atom_Å": 0.37, "wavenumbers_cm-1": "1218i 148 224 228 436 497 538 632 946 952 1057 1143 1230 1404 1421 2889 2955 3251", "structure_Å": "C1 0.00 0.00 1.77; H2 0.33 -0.68 2.58; H3 -0.65 0.77 2.22; N4 1.18 0.64 1.11; H5 0.67 1.91 0.66; H6 1.81 1.13 1.77; Al(s) -0.88 -0.87 0.18; Ti(s) 0.75 1.52 -1.23; Al(s) 2.13 -0.63 -0.01"}}, "run_times": ["a search for a fragment's poses with the learned potential PET-MAD (90 atoms): 113 s on 16 vCPUs (AMD EPYC).", "a search for a step's saddles with the learned potential PET-MAD (90 atoms): 852 s on 16 vCPUs (AMD EPYC).", "rev-vdW-DF2 search for a saddle and its ends in our DFT code, with the learned potential PET-MAD choosing the steps (90 atoms): 412 s on 16 vCPUs (AMD EPYC).", "rev-vdW-DF2 relaxation of a slab in our DFT code (84 atoms): 22 s on 16 vCPUs (AMD EPYC).", "rev-vdW-DF2 single point on a slab in our DFT code, with a search for lower electronic states, 3 runs (84 to 90 atoms): 16 to 228 s each on 16 vCPUs (AMD EPYC).", "r²SCAN+rVV10 single point on a slab in our DFT code, with a search for lower electronic states, 2 runs (84 to 90 atoms): 87 to 138 s each on 16 vCPUs (AMD EPYC).", "optB88-vdW single point on a slab in our DFT code, with a search for lower electronic states, 2 runs (84 to 90 atoms): 23 to 30 s each on 16 vCPUs (AMD EPYC).", "RPBE single point on a slab in our DFT code, with a search for lower electronic states, 2 runs (84 to 90 atoms): 21 to 24 s each on 16 vCPUs (AMD EPYC).", "searches for saddles and their ends with a learned potential, and not DFT (90 atoms): 15 s on one shared H100.", "rev-vdW-DF2 force constants of an adsorbate by finite differences in our DFT code (90 atoms): 512 s on 16 vCPUs (AMD EPYC)."]}